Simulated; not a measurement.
{"formula": "BaSr2MgSe4", "space_group": "Cmcm", "property": "Bader charges", "method": {"name": "r²SCAN+rVV10, with Bader's analysis of the density", "program": "our DFT code", "known_error": "In our tests on over 100 crystals, our DFT code's and VASP's mean charges of an element differed by 0.01 e in the median, and by about 0.3 e at most, in perchlorates, where our DFT code's match a calculation with all the electrons."}, "notes": ["Sites are numbered by element in the order of the structure's list, and are given only where an element's atoms differ by 0.05 e or more.", "A Bader charge is not an oxidation state: in a salt it's usually smaller, and in an alloy it also counts how the atoms share the space.", "Our own script averages the atoms' charges, and gives any maximum of the density on a bond between two like atoms of a non-metal or metalloid to those atoms.", "The remaining notes are on the crystal's structure and ground state.", "The gap in r²SCAN+rVV10 is typically 20 to 30% too narrow, by our tests."], "values": {"mean_charges_e": {"Ba": 1.49, "Sr": 1.5, "Mg": 1.64, "Se": -1.53}, "charges_of_unlike_sites_e": {"Se1": -1.47, "Se2": -1.59, "Se3": -1.53}, "mean_basin_volumes_Å3": {"Ba": 29.2, "Sr": 19.3, "Mg": 6.5, "Se": 42.3}}, "structure": {"cell": {"a": 4.376, "b": 14.689, "c": 15.146}, "sites": [["Ba", "4c", 0, 0.1161, 0.25], ["Sr", "8f", 0, 0.3689, 0.0504], ["Mg", "4c", 0, 0.8451, 0.25], ["Se", "4a", 0, 0, 0], ["Se", "4c", 0, 0.4422, 0.25], ["Se", "8f", 0, 0.267, 0.624]], "relaxed_in": "r²SCAN+rVV10", "starting_structure": "a calculated one from the Alexandria database"}, "ground_state": {"method": "r²SCAN+rVV10", "program": "our DFT code", "energy_above_hull_meV_per_atom": 49, "magnetic_order": "none"}, "run_times": {"this_property": ["Our DFT code, r²SCAN+rVV10 single point with Bader charges (16 atoms, 80 k-points): 17 s on 16 vCPUs (AMD EPYC)."]}}